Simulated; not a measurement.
{"formula": "NbOF3", "space_group": "Cmcm", "property": "spin–orbit splittings at the band edges", "method": {"name": "r²SCAN with spin–orbit coupling", "program": "dft", "known_error": "In our tests on 11 semiconductors with no atom heavier than tellurium, r²SCAN's split-off energies were typically 5% under the measured ones (in Carrier and Wei, arXiv:cond-mat/0403409), while its gaps are usually too narrow, and its spin splittings have had only one test against measurement (Sakano et al., arXiv:1205.3005)."}, "notes": ["The bands, and so the gap, were made self-consistent with spin–orbit coupling, with no atom moved.", "The crystal has an inversion, which with time reversal keeps every level twofold, so no band's spins are split.", "Coordinates of k are in the reciprocal axes of the conventional cell.", "The remaining notes are on the crystal's structure and ground state.", "In a wide-gap oxide of Ti, V, Nb, Ta, Mo or W, the gap in r²SCAN+rVV10 is typically 0 to 15% below the measured edge of absorption, by our tests."], "structure": {"cell": {"a": 8.184, "b": 5.575, "c": 5.615}, "sites": [["Nb", "4c", 0, 0.2236, 0.25], ["O", "4a", 0, 0, 0], ["F", "4b", 0, 0.5, 0], ["F", "8g", 0.224, 0.2902, 0.25]], "relaxed_in": "r²SCAN+rVV10", "starting_structure": "a calculated one from the Open Quantum Materials Database"}, "values": {"r²SCAN_gap_without_the_coupling_eV": 3.06, "r²SCAN_gap_with_the_coupling_eV": 3.05, "valence_top_at": "zone-boundary point k = (1, 0, 0)", "conduction_bottom_at": "zone-boundary point k = (1, 0, 0)", "valence_spin_splitting_meV": 0, "valence_spin_splitting_coefficient_α_eV_Å": 0, "conduction_spin_splitting_meV": 0, "conduction_spin_splitting_coefficient_α_eV_Å": 0}, "ground_state": {"method": "r²SCAN+rVV10", "program": "dft", "energy_above_hull_meV_per_atom": 0, "magnetic_order": "none"}, "notes_on_the_results": {"notes": ["Without the coupling, neither edge is a threefold level that lies clear of the other bands, so no split-off energy is given."]}, "run_times": {"this_property": ["r²SCAN single point, 2 runs (10 atoms): 5 s (72 k-points) and 8 s (300 k-points) on 4 vCPUs (AMD EPYC).", "r²SCAN single point with band energies, 2 runs (10 atoms, 72 k-points): 7 s (bands at 4 k-points) and 9 s (bands at 92 k-points) on 4 vCPUs (AMD EPYC).", "r²SCAN+SOC single point with band energies (10 atoms, 72 k-points, with a search for the band edges over many further k-points): 9 s on 16 vCPUs (AMD EPYC).", "Together these used 4.3 vCPU-minutes."]}}